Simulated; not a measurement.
{"formula": "CaPd2P2", "space_group": "I4/mmm", "property": "dilute substitutional solute", "of": {"solute": "F", "on_the_site_of": "P"}, "method": {"name": "r²SCAN supercell, relaxed in a fixed cell and corrected for its strain", "program": "dft", "known_error": "In pure non-magnetic metals, plain r²SCAN missed 22 measured heats of solution by 0.13 eV on average and up to 0.5, 32 changes of volume by 0.6 Å³ and up to 3.8, with transition metals' the worst, and 18 bindings with a vacancy by 0.07 eV and up to 0.2, and all three heats at saturation were 0.3 to 0.7 eV too high; no compound was checked."}, "notes": ["One atom of F took the place of one of P in a supercell of 50 atoms that repeats every 9.3 Å, and the atoms were relaxed in the fixed cell."], "caution": "The crystal's structure or ground state is in some doubt; see the notes after the results.", "values": {"replaces": "P", "heat_of_solution_from_its_element_eV": -1.79, "chemical_potential_of_the_replaced_atom_for_that_heat_from_its_element_eV": -0.46, "heat_of_solution_at_saturation_eV": 3.29, "change_of_volume_Å3_per_solute_atom": 11.2}, "structure": {"cell": {"a": 4.143, "c": 9.705}, "sites": [["Ca", "2a", 0, 0, 0], ["Pd", "4d", 0, 0.5, 0.25], ["P", "4e", 0, 0, 0.3884]], "relaxed_in": "r²SCAN", "starting_structure": "a calculated one from the Materials Project"}, "ground_state": {"method": "r²SCAN", "program": "dft", "energy_above_hull_meV_per_atom": 0, "magnetic_order": "none"}, "notes_on_the_results": {"notes": ["Its heat of solution on P is −1.79 eV, counted from F₂ molecules, so dissolving it gives off heat. That is for the growth of the host that favours the solute most, with a chemical potential, counted from the element at 0 K, of −0.46 eV for P, in equilibrium with solid Ca₂Pd₄P₃ (structure by analogy). At saturation the heat on P is 3.29 eV, with chemical potentials, counted from the elements at 0 K, of −5.08 eV for F and −0.46 eV for P, in equilibrium with solid PdP₂ from the Materials Project, solid Ca₂Pd₄P₃ (structure by analogy) and solid CaF₂ from the Materials Project. That heat depends on how stable solid Ca₂Pd₄P₃ really is, for which only a predicted structure was used. The higher the heat at saturation, the less dissolves there. The other elements' sites weren't calculated, and may be cheaper.", "Relaxing moves the nearest atoms: 1 P by 0.26 Å outwards; 4 Pd by 0.21 to 0.53 Å outwards. The F ends 1.21 Å off the site, and as nearest neighbours has 2 Ca at 2.21 Å, 1 Pd at 2.38 Å and 1 P at 2.56 Å. By the cell's stress and the host's bulk modulus, each atom of F would swell the crystal by 11.2 Å³, or 67% of a mean atom's volume. For the fixed cell's strain, 0.04 eV has been taken off its energy there. For a large misfit, larger cells changed the heats by up to 0.2 eV in our three tests, and may change them by more. This state has no moments, and no run started with one on the solute.", "No site between the atoms was calculated. The cell was relaxed again after the F had been pushed 0.3 Å off its place, so that no symmetry could hold it. That gained no more than 0.02 eV. A lower form may still have been missed. Zero-point motion and the entropy of vibrations are left out.", "The remaining notes are on the crystal's structure and ground state.", "Learned potentials relaxed some other structures of this formula and put them higher, and DFT didn't calculate them, so one may still be lower."]}, "run_times": {"this_property": ["Choice of a supercell: 3 s on 16 vCPUs (AMD EPYC).", "r²SCAN single point, 5 runs: from 20 s (5 atoms, 2,000 k-points) to 4.3 min (50 atoms, 200 k-points) on 16 vCPUs (AMD EPYC), summing to 7.0 min.", "r²SCAN relaxation in a fixed cell, 3 runs (50 atoms, 3×3×3 k-mesh): from 71 s (5 steps) to 2.1 min (11 steps) on 16 vCPUs (AMD EPYC), summing to 4.8 min.", "Together these used 3.2 vCPU-hours.", "Its runs, timed or not, include those on the perfect crystal, but not any shared ones behind its elements' energies and its competing phases."]}}